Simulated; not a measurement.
{"formula": "YZrGa4", "space_group": "I-4m2", "property": "relaxed structure and formation energy", "method": {"name": "r²SCAN", "program": "dft", "known_error": "On alloys and other crystals with few anions or none in our tests, it missed measured formation enthalpies by 0.05 eV per atom and volumes by 1.5% on average. Its competing phases and elements may have used any of our builds. Put on one zero, their energies agreed within 0.13 meV per atom in nine of ten, but about one magnetic run in fifty ended in another state."}, "notes": ["A learned potential took the relaxation's first steps, and DFT finished it. No distortion of lower symmetry was looked for, except any that an order of spins or orbitals brings, so the crystal may be unstable against one.", "The hull is built from a list of measured and predicted phases of these elements, in the same method. Most of those were relaxed by a learned potential and then loosely by DFT, which in a few left the potential's cell as it was.", "In our tests the cohesive energies of 22 transition metals missed by 0.4 eV per atom on average, and a compound carries its elements' errors in proportion.", "The states at the Fermi level are averaged over about 0.1 eV.", "A label such as Ga1 counts that element's sites, in the structure's order.", "The formation energy is relative to hcp Y (ferromagnetic in r²SCAN, unlike the real metal; the moments lower that metal by about 40 meV per Y atom), ω-Zr (lower in r²SCAN than its usual form) and α-Ga.", "Our list of phases has no other structure of this formula, so none was compared."], "structure": {"cell": {"a": 4.022, "c": 14.345}, "sites": [["Y", "2a", 0, 0, 0], ["Zr", "2c", 0, 0.5, 0.25], ["Ga", "4e", 0, 0, 0.4159], ["Ga", "4f", 0, 0.5, 0.6692]], "relaxed_in": "r²SCAN", "before_relaxation": {"source": "a calculated one from the Alexandria database", "space_group": "I-4m2", "cell": {"a": 4.04, "c": 14.505}, "sites": [["Y", "2a", 0, 0, 0], ["Zr", "2c", 0, 0.5, 0.25], ["Ga", "4e", 0, 0, 0.4162], ["Ga", "4f", 0, 0.5, 0.6694]]}}, "values": {"formation_energy_eV_per_atom": -0.638, "energy_above_hull_meV_per_atom": 70, "cohesive_energy_eV_per_atom": 4.17, "band_gap_eV": 0.0, "states_at_fermi_level_per_eV_per_atom": 0.24, "unenhanced_sommerfeld_coefficient_mJ_per_K2_per_mol_of_atoms": 0.57, "density_g_per_cm3": 6.57, "volume_Å3_per_atom": 19.34, "magnetic_order": "none", "dimensions_of_bonding": 3, "is_polar": false, "nearest_neighbours_Å": {"Ga–Ga": 2.32, "Zr–Ga": 3.07, "Y–Ga": 3.09}, "neighbours": {"Y": "12 Ga (8 at 3.09 and 4 at 3.15 Å)", "Zr": "12 Ga (8 at 3.07 and 4 at 3.12 Å)", "Ga1": "3 Ga (2 at 2.35 and 1 at 2.41 Å), 4 Y at 3.09 Å and 2 Zr at 3.12 Å", "Ga2": "3 Ga (1 at 2.32 and 2 at 2.35 Å), 4 Zr at 3.07 Å and 2 Y at 3.15 Å"}, "lowest_mixture_of_other_formulas": [{"formula": "YGa2", "space_group": "P6/mmm", "share_of_atoms": 0.5, "formation_energy_eV_per_atom": -0.773, "structure_is_from": "the Materials Project"}, {"formula": "ZrGa2", "space_group": "Imma", "share_of_atoms": 0.5, "formation_energy_eV_per_atom": -0.642, "structure_is_from": "our own calculations"}], "energy_above_that_mixture_meV_per_atom": 70}, "notes_on_the_results": {"notes": ["The ZrGa₂ in the mixture lies 26 meV per atom below a measured form, which is in space group Cmmm (COD 1522709).", "No lower state came from starting with parallel or opposed spins."]}, "run_times": {"relaxation_and_ground_state": ["The learned potential PET-MAD, first guess at the structure, which DFT may not use (6 atoms): 16 s on 4 vCPUs (AMD EPYC).", "r²SCAN single point, 8 runs: from 5 s (6 atoms, 288 k-points, light settings) to 23 s (12 atoms, 144 k-points, spin-polarised, light settings) on 4 vCPUs (Intel Xeon), summing to 1.8 min.", "r²SCAN single point (12 atoms, 144 k-points, spin-polarised, light settings): 17 s on 16 vCPUs (Intel Xeon).", "r²SCAN relaxation (6 atoms, 400 k-points, 5 steps): 11 s on 4 vCPUs (Intel Xeon).", "r²SCAN single point with band energies (6 atoms, 400 k-points, bands at 172 k-points): 15 s on 4 vCPUs (Intel Xeon).", "Together these used 15 vCPU-minutes."]}}